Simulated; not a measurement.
{"formula": "Rb2Sr(SeO4)2", "space_group": "R-3m", "property": "electronic permittivity and Born charges", "method": {"name": "HSE06 perturbation theory, with the ions held, on the structure from r²SCAN", "program": "dft", "known_error": "In our tests of HSE06 on 19 crystals without moments, the electronic permittivity was typically 2% from the measured one, and at worst 35% too low."}, "notes": ["The indices and the reflectance, at normal incidence, hold well below the gap and above the vibrations, and the polarisability is by Clausius and Mossotti's relation. A single permittivity is a mean over directions, and the single index and the reflectance follow from the mean electronic permittivity. The principal indices are listed lowest first, and the birefringence is their spread.", "Tensors have x along a and y in the plane of a and b, and a Born tensor is that of the atom at its site's listed position, with a row for each direction of the field. An element's sites are numbered in the structure's order.", "The remaining notes are on the crystal's structure and ground state.", "The gap in r²SCAN is typically 20 to 30% too narrow, by our tests."], "caution": "Some of these results are doubtful; see the notes after them.", "structure": {"cell": {"a": 5.756, "c": 22.013}, "sites": [["Rb", "6c", 0, 0, 0.1985], ["Sr", "3a", 0, 0, 0], ["Se", "6c", 0, 0, 0.3974], ["O", "6c", 0, 0, 0.323], ["O", "18h", 0.1564, 0.8436, 0.5778]], "relaxed_in": "r²SCAN", "starting_structure": "a calculated one from the Materials Cloud three-dimensional crystals database, as copied in the data set Massive Atomic Diversity"}, "values": {"electronic_permittivity": 2.61, "refractive_index": 1.62, "principal_refractive_indices": [1.602, 1.622, 1.622], "birefringence": 0.019, "reflectance_below_the_gap": 0.055, "electronic_polarisability_Å3_per_formula_unit": 17.6, "electronic_permittivity_tensor": [[2.63, 0, 0], [0, 2.63, 0], [0, 0, 2.57]], "born_charges_e": [{"site": "Rb", "mean": 1.34, "tensor": [[1.24, 0, 0], [0, 1.24, 0], [0, 0, 1.54]]}, {"site": "Sr", "mean": 2.51, "tensor": [[2.7, 0, 0], [0, 2.7, 0], [0, 0, 2.12]]}, {"site": "Se", "mean": 3.12, "tensor": [[3.26, 0, 0], [0, 3.26, 0], [0, 0, 2.85]]}, {"site": "O1", "mean": -1.34, "tensor": [[-1.13, 0, 0], [0, -1.13, 0], [0, 0, -1.75]]}, {"site": "O2", "mean": -1.46, "tensor": [[-1.8, 0.38, 0.13], [0.38, -1.35, -0.08], [0.17, -0.1, -1.23]]}]}, "ground_state": {"method": "r²SCAN", "program": "dft", "energy_above_hull_meV_per_atom": 0, "magnetic_order": "none"}, "notes_on_the_results": {"notes": ["The structure's stability wasn't tested in HSE06. In r²SCAN a vibration at Γ is imaginary, at 52i cm⁻¹."]}, "run_times": {"this_property": ["HSE06 single point (13 atoms, 16 k-points): 10 s on 16 vCPUs (Intel Xeon).", "HSE06 DFPT permittivity and Born charges with their ground state (13 atoms, 16 k-points, further k-points of its own for the field's response): 27 s on 16 vCPUs (AMD EPYC).", "Together these used 9.9 vCPU-minutes."]}}